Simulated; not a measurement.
{"formula": "ScZr2NbO", "space_group": "P4/mmm", "property": "optical response and colour of a metal", "method": {"name": "r²SCAN", "program": "dft", "known_error": "In our tests on 21 metals, its reflectance near 633 nm missed the measured one by 4 percentage points in the median, but by 19 to 28 in copper, TiN and AuAl₂, and in an earlier test by 38 in VN."}, "notes": ["The spectrum is that of independent particles, without local fields or spin–orbit coupling. The free electrons' damping isn't calculated, but taken as 0.1 eV. The transitions between bands are smeared by 0.1 eV, and their lifetimes, which would smooth peaks and dips, are left out.", "A reflectance is a flat surface's at normal incidence, and the colour is that of its mirror reflection in daylight. They and ε are means over polarisations. The film is free-standing and has that mean ε, and the sunlight is AM1.5G. The sphere is far smaller than the wavelength, and a value for a range is a mean over photon energy. The dip is the lowest clear local minimum from 390 to 750 nm, and its place is only rough.", "The lowest plasmon is taken as the first energy at which ε₁ rises through zero with an ε₂ under 2, or under 5 if that zero is sharp. The strongest peak of energy loss can lie far higher. Over 8 eV ε₁ often grazes zero, so the plasmon can be many eV wide, and another zero could have counted. Its energy hasn't been tested against measurement."], "values": {"unscreened_plasma_energy_of_free_electrons_eV": 4.5, "polarisation_of_plasmon_and_onset": "none, as they are those of the mean ε", "lowest_plasmon_eV": 8.71, "interband_onset_eV": null, "reflectance_percent": {"450 nm": 52, "550 nm": 59, "633 nm": 61, "650 nm": 61}, "permittivity_at_633_nm": {"ε1": -5.6, "ε2": 23}, "dip_in_reflectance": {"wavelength_nm": 450, "reflectance_percent": 52}, "interband_ε2": {"0.5 eV": 56, "0.75 eV": 42, "1 eV": 38, "1.25 eV": 34, "1.5 eV": 31, "2 eV": 22, "3 eV": 15, "5 eV": 7.7}, "plasmonic_quality_−ε1/ε2_at_633_nm": 0.25, "colour_CIELAB": {"L*": 81, "a*": -2, "b*": 5, "C*": 6}, "sunlight_absorbed_by_an_opaque_piece_percent": 38, "daylight_through_a_10_nm_film_percent": 21, "width_of_hyperbolic_range_eV": 0.0, "absorption_of_a_small_sphere_in_water_um2_per_um3": {"400 to 700 nm": 16, "700 to 1350 nm": 4.5}, "mean_interband_ε2_from_800_to_2500_nm": 39}, "structure": {"cell": {"a": 4.559, "c": 4.257}, "sites": [["Sc", "1a", 0, 0, 0], ["Zr", "2e", 0, 0.5, 0.5], ["Nb", "1c", 0.5, 0.5, 0], ["O", "1b", 0, 0, 0.5]], "relaxed_in": "r²SCAN", "starting_structure": "a calculated one from the Alexandria database"}, "ground_state": {"method": "r²SCAN", "program": "dft", "energy_above_hull_meV_per_atom": 109, "magnetic_order": "none"}, "notes_on_the_results": {"notes": ["The free electrons' plasma energy is 4.50 eV (4.5 across c and 4.6 along c). With the transitions between bands, the lowest plasmon lies at 8.71 eV, where the mean ε₁ rises through zero and ε₂, with the free electrons' part, is 1.6.", "Up to 8 eV, the mean ε₂ of the transitions between bands has a local peak of 11 at 4.7 eV. It is already over 1 at 0.3 eV, the lowest energy that is looked at, so no onset is given. A clear window, in which it stays under 1 just above the plasmon, is looked for only where the plasmon lies under 5 eV.", "At 633 nm, depending on the polarisation, it reflects 63% across c and 56% along c, a contrast of 6 points by the unrounded values.", "Between 0.5 and 5 eV, a small sphere of it in water absorbs with its most prominent peak at 4.12 eV, where its cross-section for each volume is 56 μm² per μm³ and ε is −2.0 + 6.7i. By 5 eV that cross-section has risen further, to 69. The sphere's plasmon needs ε₁ near −3.5 and a small ε₂.", "From 2.67 eV to 2.89 eV, ε₁ is negative for one polarisation and positive for another, and that is the widest of several such stretches. But to count as hyperbolic it has to be larger in size than ε₂ in both, and no such range is 0.05 eV wide. Within that stretch it comes nearest at 2.76 eV, where ε is −4.1 + 13i across c and 2.3 + 16i along c."]}, "run_times": {"this_property": ["r²SCAN single point with independent-particle optics (5 atoms, 640 k-points, 320-point k-mesh for the optics, 75 bands, k·p interpolation between the k-points): 48 s on 4 vCPUs (Intel Xeon)."]}}